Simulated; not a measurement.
{"formula": "TiPdZn6", "space_group": "Amm2", "property": "magnetic moments under pressure", "method": {"name": "r²SCAN, from cells of slightly less and more volume with the shape and atoms relaxed, at 0 K", "program": "dft", "known_error": "In our tests of r²SCAN on three strongly magnetic metals, the net moment's fall with pressure was within 12% of the measured one in two of them, but three times too small in YFe₂, and in 29 crystals whose d ln m/d ln V was 1 or more, another meta-GGA found no magnetic order in half, and typically differed by a factor of two in the rest."}, "notes": ["The remaining notes are on the crystal's structure and ground state.", "r²SCAN can give a metal moments that are too large, or that the real one lacks, and can choose the wrong order."], "caution": "The crystal's structure or ground state is in some doubt; see the notes after the results.", "structure": {"cell": {"a": 4.232, "b": 5.889, "c": 9.203}, "sites": [["Ti", "2a", 0, 0, 0], ["Pd", "2b", 0.5, 0, 0.2806], ["Zn", "2a", 0, 0, 0.4684], ["Zn", "2b", 0.5, 0, 0.8146], ["Zn", "4d", 0, 0.2245, 0.7321], ["Zn", "4e", 0.5, 0.2289, 0.5462]], "relaxed_in": "r²SCAN", "starting_structure": "a calculated one from the Alexandria database"}, "values": {"log_moment_slope_with_log_volume": 3.83, "hydrostatic_bulk_modulus_GPa": 112}, "ground_state": {"method": "r²SCAN", "program": "dft", "energy_above_hull_meV_per_atom": 80, "magnetic_order": "antiferromagnetic"}, "notes_on_the_results": {"notes": ["With 2% less and more volume (steps of 0.02 in ln V), and the shape and atoms relaxed, in the same magnetic order, the pressure changes by +2.36 and −2.13 GPa, which is a bulk modulus of 112 GPa. Each 1% of volume changes a by 0.22%, b by 0.52% and c by 0.25%.", "The integral of the spin density's size, which is 0.15 μB per atom, changes by −7.80% when squeezed and by +7.53% when stretched, so d ln m/d ln V is 3.83.", "The remaining notes are on the crystal's structure and ground state.", "Another structure of this formula, one from Alexandria in space group P4/mmm, lies 70 meV per atom below the crystal."]}, "run_times": {"this_property": ["r²SCAN relaxation in a fixed cell, 7 runs (16 atoms, 441 k-points, spin-polarised): from 1.9 min (1 step) to 5.3 min (4 steps) on 16 vCPUs (Intel Xeon), summing to 24 min."]}}